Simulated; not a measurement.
{"formula": "ZnBeTe2", "space_group": "Pmn2_1", "property": "point defect", "of": {"defect": "Ho on Zn's site"}, "method": {"name": "r²SCAN+rVV10 supercell at one k-point, searched from several starting structures in PBEsol, corrected for its size, and set against HSE06's band edges, with the 4f electrons of Ho held in the core, as many as Ho³⁺ has", "program": "VASP 6.6.1, with our DFT code for the band edges and the permittivity, and pydefect 0.10.1 for the correction", "known_error": "This sort of defect wasn't checked systematically, but donors' levels deeper than 0.1 eV were 0.4 eV from measured ones on average, and anion vacancies' 0.6 eV; any level at which the 4f shell of Ho gains or loses an electron is missing, and so is any charge that needs one; formation energies were 0.5 eV off for Schottky and Frenkel pairs, nearly all in halides, and a like calculation of neutral oxygen vacancies was 0.8 eV off."}, "notes": ["Charges from +1 to −3 were calculated, in a supercell of 48 atoms whose images lie 10.2 Å apart. There, at one mean-value k-point, away from Γ, VASP relaxed 24 defect structures with PBEsol, and then, with r²SCAN+rVV10, the best at each charge that the defect held. A relaxation stops, often at its first step in the second functional, once it is predicted to gain under 4 meV more in the first or 8 meV in the second, and that gain is counted. One that runs out of steps may have up to 50 meV left. The size correction (after Kumagai and Oba) uses a static permittivity of 9.2 to 9.4 by axis.", "The remaining notes are on the crystal's structure and ground state.", "The gap in r²SCAN+rVV10 is typically 20 to 30% too narrow, by our tests.", "With spin–orbit coupling a gap in r²SCAN+rVV10 is usually too narrow, so it needn't be nearer the real one than the gap without."], "caution": "Some of these results are doubtful; see the notes after them.", "values": {"host_band_gap_eV": 2.63, "stable_charges": [1, -1, -2], "further_charges_may_be_stable": true, "transition_levels": [{"charges": "+1/-1", "above_valence_band_eV": 1.95, "below_conduction_band_eV": 0.68}, {"charges": "-1/-2", "above_valence_band_eV": 2.46, "below_conduction_band_eV": 0.16}], "formation_energy_with_fermi_level_at_valence_band_top_eV": {"+1": 1.15, "-1": 5.05, "-2": 7.51, "-3": 10.67}, "formation_energy_with_fermi_level_in_mid_gap_eV": 2.46, "growth_for_these_energies": {"favours_the_defect": "most", "chemical_potentials_from_elements_at_0_K_eV": {"Ho": -2.78, "Zn": -0.15}, "in_equilibrium_with": ["the phases into which the crystal would decompose, in its place", "solid BeTe from the Materials Project", "solid ZnTe from the Materials Project", "solid HoBe₁₃ from the Materials Project", "solid Ho₂Te₃ from the Materials Project"]}, "unpaired_electrons_outside_4f_shells": {"+1": 0, "-1": 0, "-2": 1}}, "structure": {"cell": {"a": 4.134, "b": 8.298, "c": 5.859}, "sites": [["Zn", "2a", 0, 0.1342, 0], ["Be", "2a", 0, 0.6169, 0.0014], ["Te", "2a", 0, 0.3887, 0.2672], ["Te", "2a", 0, 0.8625, 0.229]], "relaxed_in": "r²SCAN+rVV10", "starting_structure": "a calculated one from the Alexandria database"}, "ground_state": {"method": "r²SCAN+rVV10", "program": "our DFT code", "energy_above_hull_meV_per_atom": 13, "magnetic_order": "none"}, "notes_on_the_results": {"notes": ["Aligned by the mean electrostatic potential, HSE06's valence-band top lies 0.27 eV below r²SCAN+rVV10's, and its conduction-band bottom 0.17 eV above r²SCAN+rVV10's, whose gap is 2.19 eV with the supercell's settings. These values leave out spin–orbit coupling, which narrows the ground state's gap by 0.25 eV. Unless it is said below, a deep level stays put while those edges move, so its depth changes by that edge's shift.", "The level (+1/−1) takes more than one electron at once, but there the charge 0 lies 0.08 eV higher with its electron self-trapped (and its self-interaction taken out), so near that a negative U isn't shown.", "At a charge of +1, it has 4 Te at 2.86 to 2.89 Å, where Zn had 4 Te at 2.62 Å. At a charge of −1, it has 1 Zn at 2.76 Å and 4 Te at 2.87 to 2.96 Å, where Zn had 4 Te at 2.62 Å, and one Zn atom has moved 1.7 Å towards the defect's site. At a charge of −2, with one unpaired electron and 60% of the atoms' spin on one Ho, it has 1 Zn at 2.79 Å, 4 Te at 2.89 to 2.96 Å and 1 Be at 3.00 Å, where Zn had 4 Te at 2.62 Å, and lies 0.3 Å off the site, and one Zn atom has moved 1.4 Å towards the defect's site.", "These energies put the crystal 13 meV per atom above its competing phases of other formulas, which is within the functional's error, so it is taken as level with them, which narrows the chemical potentials' range or fixes them.", "The following capture's numbers are only for information, and aren't settled, since one of its two states is never stable. At a charge of 0 the defect can capture a hole from the valence-band top, which frees 2.03 eV. The atoms then move, by 2.8 amu^½ Å in mass-weighted distance, and give 0.12 eV to phonons, so the emission peaks at 1.91 eV. Of that relaxation, 0.05 eV is the correction for the cell's size, mostly for the ions' polarisation beyond it. The motion and its forces are only those within the cell. They relax too little within the cell for the phonons' energy to be told from noise, but by a classical estimate the band is 0.18 eV wide at half its height at 300 K. As it came, that energy is 24 meV, for a Huang–Rhys factor of 4.9, which is only for information. The two states' parabolas cross 7.8 eV up, which is the classical barrier to capture without light. Any error in HSE06's gap passes into these energies. This capture is at the level (+1/0), 2.03 eV above the valence-band top and 0.60 eV below the conduction-band bottom. That isn't among the levels above, since the state at a charge of 0 misses being stable by 0.08 eV where it comes nearest. In that state the electron traps itself. 64% of its orbital is on one Ho. The Ho's 4 bonds to Te, of 2.86 to 2.89 Å, lengthen by 0.01 Å.", "The 4f electrons of Ho are held in the core, so any band edge, level or trapping that they would bring is left out. That near the conduction-band bottom, and at so high a charge, (−1/−2) may not lie in the gap at all, given the error of the correction for the cell's size.", "With the Fermi level at the valence-band top, the formation energy is 3.18 eV at a charge of 0. By these runs that charge is never stable.", "At a charge of −3, where it isn't stable, the last carriers may be the band's own, which only so small a cell holds near the defect. The level (−1/−2) lies inside r²SCAN's own conduction band, and would leave the gap if it moved with that edge to HSE06's. This Ho has its usual valence at a charge of +1, so at −1 and −2 the last electrons may be trapped on the host's atoms beside it. Only the nearest neighbours are listed, so longer bonds may be left out. HSE06 often makes so wide a gap too narrow, by a few tenths of an eV or, in the widest, by over 2 eV, so levels may lie further from one edge or both than is given, and one just inside the true gap may be missed. The edges' error also passes into the formation energies of charged states, and of those with a shallow or localised carrier."]}, "run_times": {"this_property": ["Our DFT code, r²SCAN single point, 2 runs (8 atoms): 7 s (48 k-points) and 15 s (210 k-points) on 4 vCPUs (AMD EPYC).", "Our DFT code, r²SCAN single point with band energies, 2 runs (8 atoms, 48 k-points): 13 s (bands at 18 k-points) and 26 s (bands at 87 k-points) on 4 vCPUs (AMD EPYC).", "Our DFT code, HSE06 single point with band energies (8 atoms, 64 k-points, bands at 1 k-point): 46 s on 16 vCPUs (Intel Xeon).", "Our DFT code, r²SCAN single point with band energies (8 atoms, 108 k-points, bands at 4 k-points): 11 s on 4 vCPUs (Intel Xeon).", "Our DFT code, r²SCAN DFPT Γ-point phonons, permittivity and Born charges with their ground state (8 atoms, 80 k-points, 350-point k-mesh for the density and further k-points of its own for the field's response): 74 s on 16 vCPUs (Intel Xeon).", "pydefect, finite-size charge corrections, 32 runs: 1 to 4 s each on 4 vCPUs (AMD EPYC), summing to 81 s.", "Its runs, timed or not, include those on the perfect crystal, and any on an element, but not those behind its hull of competing phases."]}}